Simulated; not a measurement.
{"formula": "Hf2SeS3", "space_group": "P-3m1", "property": "band gap under pressure", "method": {"name": "r²SCAN+rVV10, from cells of slightly less and more volume with the shape and atoms relaxed, at 0 K", "program": "dft", "known_error": "In our tests of r²SCAN on nine mostly stiff crystals without moments, the gap's dE/d ln V was on average 1.0 eV from the measured one and its dE/dP 7 meV per GPa, though a soft crystal's error per GPa can be many times that."}, "notes": ["Its molecules, chains or layers are only weakly bound to one another, so the modulus, and any slope per GPa, is rough.", "The slopes leave out spin–orbit coupling, which can change them."], "caution": "Some of these results are doubtful; see the notes after them.", "structure": {"cell": {"a": 7.316, "c": 5.995}, "sites": [["Hf", "1a", 0, 0, 0], ["Hf", "3e", 0.5, 0, 0], ["Se", "2d", "1/3", "2/3", 0.2693], ["S", "6i", 0.1669, 0.8331, 0.7631]], "relaxed_in": "r²SCAN+rVV10", "starting_structure": "a calculated one from the Alexandria database"}, "values": {"gap_slope_with_pressure_meV_per_GPa": null, "gap_slope_with_log_volume_eV": null, "least_direct_gap_slope_with_log_volume_eV": null, "hydrostatic_bulk_modulus_GPa": 28.4}, "ground_state": {"method": "r²SCAN+rVV10", "program": "dft", "energy_above_hull_meV_per_atom": 3, "band_gap_eV": 1.04, "band_gap_with_spin_orbit_eV": 0.98, "magnetic_order": "none"}, "notes_on_the_results": {"notes": ["With 2% less and more volume (steps of 0.02 in ln V), and the shape and atoms relaxed, the pressure changes by +0.65 and −0.49 GPa, which is a bulk modulus of 28.4 GPa. Each 1% of volume changes a by 0.12% and c by 0.75%.", "The r²SCAN+rVV10 gap changes by −90 meV when squeezed and by +79 meV when stretched. Those make no single slope. The squeezed side alone gives a dE/d ln V of 4.50 eV and the stretched side 3.93, and neither counts as a result.", "The least direct gap changes by −62 meV when squeezed and by +10 meV when stretched. Those make no single slope. The squeezed side alone gives a dE/d ln V of 3.08 eV and the stretched side 0.48, and neither counts as a result.", "The remaining notes are on the crystal's structure and ground state.", "At its size, the gap in r²SCAN+rVV10 is typically 20 to 40% too narrow, by our tests, and can be under half the real one."]}, "run_times": {"this_property": ["r²SCAN+rVV10 relaxation in a fixed cell, 5 runs (12 atoms, 175 k-points): from 10 s (2 steps) to 18 s (4 steps) on 16 vCPUs (AMD EPYC), summing to 70 s.", "r²SCAN+rVV10 single point with band energies (12 atoms, 150 k-points, bands at 35 k-points): 6 s on 16 vCPUs (AMD EPYC).", "r²SCAN+rVV10 single point with band energies, 2 runs (12 atoms, bands at 36 k-points): 14 s (48 k-points) and 15 s (36 k-points) on 4 vCPUs (AMD EPYC).", "Together these used 22 vCPU-minutes."]}}